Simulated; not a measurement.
{"formula": "Tl12O5Se", "space_group": "C2/m", "property": "relaxed structure and formation energy", "method": {"name": "r²SCAN+rVV10", "program": "our DFT code", "known_error": "On layered crystals in our tests, it missed measured formation enthalpies by 0.08 eV per atom and volumes by 1.9% on average. Its competing phases and elements may have used any of our builds. Put on one zero, their energies agreed within 0.13 meV per atom in nine of ten, but about one magnetic run in fifty ended in another state."}, "notes": ["A learned potential took the relaxation's first steps, and DFT finished it. No distortion of lower symmetry was looked for, except any that an order of spins or orbitals brings, so the crystal may be unstable against one.", "The values with spin–orbit coupling rest on a further run, with no atom moved. All the others leave it out. In our tests on six compounds, our DFT code and VASP differed by 0.01 eV per atom on average in the coupling's effect on the formation energy.", "The hull is built from a list of measured and predicted phases of these elements, in the same method. Most of those were relaxed by a learned potential and then loosely by DFT, which in a few left the potential's cell as it was.", "Without spin–orbit coupling, which lowers free atoms of Tl, Pb, Bi and Po, the cohesive energy is too high.", "A label such as Tl1 counts that element's sites, in the structure's order.", "The formation energy is relative to hcp Tl, O₂ molecules and trigonal Se.", "Our list of phases has no other structure of this formula, so none was compared.", "Without spin–orbit coupling, a narrow gap in r²SCAN+rVV10 of a compound of Sb, Te, Hg or Tl can be too wide as well as too narrow."], "values": {"formation_energy_eV_per_atom": -0.611, "energy_above_hull_meV_per_atom": 27, "cohesive_energy_eV_per_atom": 3.12, "band_gap_eV": 0.7, "gap_is_direct": false, "least_direct_gap_eV": 0.73, "density_g_per_cm3": 9.99, "volume_Å3_per_atom": 24.11, "magnetic_order": "none", "formation_energy_with_spin_orbit_eV_per_atom": -0.536, "band_gap_with_spin_orbit_eV": 0.62, "least_direct_gap_with_spin_orbit_eV": 0.65, "dimensions_of_bonding": 2, "is_polar": false, "nearest_neighbours_Å": {"Tl–O": 2.52, "Tl–Se": 2.93}, "neighbours": {"Tl1 and Tl4": "2 O at 2.52 to 2.53 Å (91 to 92° apart) and 1 Se at 2.93 Å [TlO₂Se trigonal pyramid]", "Tl2 and Tl3": "3 O at 2.52 to 2.60 Å [TlO₃ trigonal pyramid]", "O1, O2 and O3": "6 Tl at 2.52 to 2.60 Å [OTl₆ octahedron, angles 83 to 107°]", "Se": "6 Tl at 2.93 Å [SeTl₆ octahedron]"}, "shortest_distances_of_other_pairs_Å": {"Tl–Tl": 3.37}, "lowest_mixture_of_other_formulas": [{"formula": "Tl2O", "space_group": "R-3m", "share_of_atoms": 0.833, "formation_energy_eV_per_atom": -0.68, "structure_is_from": "the Materials Project"}, {"formula": "Tl2Se", "space_group": "P3", "share_of_atoms": 0.167, "formation_energy_eV_per_atom": -0.424, "structure_is_by_analogy": true}], "energy_above_that_mixture_meV_per_atom": 27}, "structure": {"cell": {"a": 6.287, "b": 10.891, "c": 12.846, "beta": 99.4}, "sites": [["Tl", "4i", 0.1538, 0, 0.6276], ["Tl", "4i", 0.3735, 0, 0.1178], ["Tl", "8j", 0.129, 0.1664, 0.8863], ["Tl", "8j", 0.2373, 0.3054, 0.6276], ["O", "2a", 0, 0, 0], ["O", "4g", 0, 0.3398, 0], ["O", "4h", 0, 0.1659, 0.5], ["Se", "2d", 0, 0.5, 0.5]], "relaxed_in": "r²SCAN+rVV10", "before_relaxation": {"source": "a calculated one from the Alexandria database", "space_group": "C2/m", "cell": {"a": 6.496, "b": 11.251, "c": 13.351, "beta": 99.42}, "sites": [["Tl", "4i", 0.1538, 0, 0.6228], ["Tl", "4i", 0.3713, 0, 0.1122], ["Tl", "8j", 0.1299, 0.1664, 0.8895], ["Tl", "8j", 0.235, 0.3061, 0.623], ["O", "2a", 0, 0, 0], ["O", "4g", 0, 0.3367, 0], ["O", "4h", 0, 0.1664, 0.5], ["Se", "2d", 0, 0.5, 0.5]]}}, "notes_on_the_results": {"notes": ["Through their 2 O and 1 Se, Tl1 and Tl4 each share edges with 3 Tl, and corners with 9 Tl (Tl–O/Se–Tl 83 to 180°). Through their 3 O, Tl2 and Tl3 each share edges with 3 Tl, and corners with 9 Tl (Tl–O–Tl 90 to 180°).", "The strongest bonds, judged by their lengths, form layers, and the shortest contact between those is Tl–Tl at 3.81 Å.", "The relaxed crystal is itself among the listed phases, one from Alexandria.", "No moments survive from a start with parallel spins.", "The band gap is indirect, from a point near k = (0, 0.29, 0) to the zone-boundary point k = (0, 1, 0). The least direct gap lies at Γ. Here k is in the reciprocal axes of the conventional cell."]}, "run_times": {"relaxation_and_ground_state": ["The learned potential PET-MAD, first guess at the structure, which DFT may not use (18 atoms): 12 s on 4 vCPUs (AMD EPYC).", "Our DFT code, r²SCAN+rVV10 single point (18 atoms, 24 k-points, spin-polarised): 8 s on 16 vCPUs (Intel Xeon).", "Our DFT code, r²SCAN+rVV10 single point (18 atoms, 30 k-points): 24 s on 4 vCPUs (Intel Xeon).", "Our DFT code, r²SCAN+rVV10 relaxation, 2 runs (18 atoms): 26 s (50 k-points, 7 steps) and 26 s (108 k-points, 2 steps) on 16 vCPUs (Intel Xeon).", "Our DFT code, r²SCAN+rVV10 single point with band energies, 2 runs (18 atoms, 54 k-points): 12 s (bands at 61 k-points) and 29 s (bands at 120 k-points) on 16 vCPUs (Intel Xeon).", "Our DFT code, r²SCAN+rVV10+SOC single point with band energies (18 atoms, 30 k-points, bands at 11 k-points): 26 s on 16 vCPUs (Intel Xeon).", "Together these used 36 vCPU-minutes."]}}